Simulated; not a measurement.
{"formula": "Gd2ZnFeO6", "space_group": "R-3", "property": "magnetic ground state among collinear orders", "method": {"name": "r²SCAN+U (U = 2.5 eV on Fe)", "program": "dft", "known_error": "On oxides and halides with a U in our tests, it told rightly whether a magnet has a net moment or is an antiferromagnet in 158 of 184, missed measured ordered moments by 0.3 μB on average, and gave an order to 10 of 11 that really have none. Its competing phases and elements may have used any of our builds. Put on one zero, their energies agreed within 0.13 meV per atom in nine of ten, but about one magnetic run in fifty ended in another state."}, "notes": ["The moments are spins alone, and a site's is that within a sphere whose radius is about 0.4 of its atom's shortest bond.", "The polarisation is averaged over about 0.1 eV."], "caution": "Some of these results are doubtful; see the notes after them.", "structure": {"cell": {"a": 5.514, "c": 12.932}, "sites": [["Gd", "6c", 0, 0, 0.2535], ["Zn", "3a", 0, 0, 0], ["Fe", "3b", 0, 0, 0.5], ["O", "18f", 0.0132, 0.4177, 0.2505]], "relaxed_in": "r²SCAN+U (U = 2.5 eV on Fe)", "starting_structure": "a guess, made by putting other elements into a known structure and scaling its cell"}, "values": {"magnetic_order": "ferromagnetic", "kind_of_order_is_decided_in_this_method": true, "net_moment_μB_per_formula_unit": 18.0, "magnetisation_T": 1.85, "site_moments_μB": {"Gd": 6.86, "Zn": -0.05, "Fe": 3.6}, "spin_polarisation_at_fermi_level_percent": 100, "whole_band_gap_of_the_insulating_spin_eV": 2.81, "list_of_orders": [{"order": "parallel spins", "energy_meV_per_magnetic_atom": 0}, {"order": "Fe opposed to Gd (spins opposed in none of the Fe–Fe pairs at 5.36 Å, none of the Gd–Gd pairs at 3.90 Å and all of the Fe–Gd pairs at 3.19 Å)", "energy_meV_per_magnetic_atom": 6.0}, {"order": "spins opposed in 1/3 of the Fe–Fe pairs at 5.36 Å, 1/3 of the Gd–Gd pairs at 3.90 Å and none of the Fe–Gd pairs at 3.19 Å", "energy_meV_per_magnetic_atom": 24}, {"order": "spins opposed in all of the Fe–Fe pairs at 5.36 Å, none of the Gd–Gd pairs at 3.90 Å and all of the Fe–Gd pairs at 3.19 Å", "energy_meV_per_magnetic_atom": 41}]}, "ground_state": {"method": "r²SCAN+U", "program": "dft", "energy_above_hull_meV_per_atom": 80}, "notes_on_the_results": {"notes": ["By their coarse meshes of k-points, the list's energies can be several meV off.", "This is the lowest state found from nine collinear starts. The list's distances and energies, per Gd or Fe atom, are from rougher runs with fewer k-points, on the structure relaxed from parallel spins. With the two compared states relaxed and with the full k-points, the best other state lies 5.7 meV per Gd or Fe atom higher. The list leaves out further states, from +28 up.", "The Fe ions lie on a symmetry axis and, by a rough count from the net moment, may have their d level partly filled, and no run started from a Jahn–Teller distortion that alternates from ion to ion. So r²SCAN+U could have missed a gap that needs such a distortion, or an order of the orbitals or charges.", "The electrons with a U may settle in several states, and this is the lowest that a search found in this cell.", "It is a half-metal, with its gap in the minority spin.", "The crystal comes out as a metal with its U, which suits insulators: a U favours moments, and an order of charges or orbitals that would open a gap can be missed."]}}